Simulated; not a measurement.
{"formula": "Rb3AsO3", "space_group": "P2_13", "property": "spin–orbit splittings at the band edges", "method": {"name": "r²SCAN with spin–orbit coupling", "program": "dft", "known_error": "In our tests on 11 semiconductors with no atom heavier than tellurium, r²SCAN's split-off energies were typically 5% under the measured ones (in Carrier and Wei, arXiv:cond-mat/0403409), while its gaps are usually too narrow, and its spin splittings have had only one test against measurement (Sakano et al., arXiv:1205.3005)."}, "notes": ["The bands, and so the gap, were made self-consistent with spin–orbit coupling, with no atom moved.", "Coordinates of k are in the reciprocal axes of the conventional cell.", "The remaining notes are on the crystal's structure and ground state.", "The gap in r²SCAN is typically 20 to 30% too narrow, by our tests."], "values": {"r²SCAN_gap_without_the_coupling_eV": 3.84, "r²SCAN_gap_with_the_coupling_eV": 3.84, "valence_top_at": "R", "conduction_bottom_at": "near k = (0.5, 0.5, 0.42)", "valence_spin_splitting_meV": 0, "conduction_spin_splitting_meV": 8}, "structure": {"cell": {"a": 8.549}, "sites": [["Rb", "4a", 0.0231, 0.0231, 0.0231], ["Rb", "4a", 0.2759, 0.2759, 0.2759], ["Rb", "4a", 0.7811, 0.7811, 0.7811], ["As", "4a", 0.5022, 0.5022, 0.5022], ["O", "12b", 0.0053, 0.2, 0.4561]], "relaxed_in": "r²SCAN", "starting_structure": "a guess, made by putting other elements into another crystal's structure, and relaxing or resizing it with learned potentials"}, "ground_state": {"method": "r²SCAN", "program": "dft", "energy_above_hull_meV_per_atom": 0, "magnetic_order": "none"}, "notes_on_the_results": {"notes": ["Without the coupling, neither edge is a threefold level that lies clear of the other bands, so no split-off energy is given.", "Spins at the valence edge: the band's two branches lie within 1 meV of each other. At R the level is fourfold, or nearly, so no one linear coefficient describes it.", "Spins at the conduction edge: the next level's spin isn't opposed to the edge's. The edge and the nearest level with an opposed spin lie 7.5 meV apart. The edge lies 0.061 Å⁻¹ from R, where time reversal makes them meet, and 8.9 meV lower than the band there. That is more than the splitting, so the edge has been moved by something else, and no linear coefficient describes it."]}, "run_times": {"this_property": ["r²SCAN+SOC single point with band energies (28 atoms, 3×3×3 k-mesh, with a search for the band edges over many further k-points): 2.4 min on 16 vCPUs (Intel Xeon)."]}}